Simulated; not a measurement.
{"formula": "ScMgRhPd", "space_group": "F-43m", "property": "relaxed structure and formation energy", "method": {"name": "r²SCAN", "program": "dft", "known_error": "On alloys and other crystals with few anions or none in our tests, it missed measured formation enthalpies by 0.05 eV per atom and volumes by 1.5% on average. Its competing phases and elements may have used any of our builds. Put on one zero, their energies agreed within 0.13 meV per atom in nine of ten, but about one magnetic run in fifty ended in another state."}, "notes": ["A learned potential took the relaxation's first steps, and DFT finished it. No distortion of lower symmetry was looked for, except any that an order of spins or orbitals brings, so the crystal may be unstable against one.", "The hull is built from a list of measured and predicted phases of these elements, in the same method. Most of those were relaxed by a learned potential and then loosely by DFT, which in a few left the potential's cell as it was.", "In our tests the cohesive energies of 22 transition metals missed by 0.4 eV per atom on average, and a compound carries its elements' errors in proportion.", "The states at the Fermi level are averaged over about 0.1 eV.", "Our list of phases has no other structure of this formula, so none was compared."], "values": {"formation_energy_eV_per_atom": -0.844, "energy_above_hull_meV_per_atom": 52, "cohesive_energy_eV_per_atom": 4.66, "band_gap_eV": 0.0, "states_at_fermi_level_per_eV_per_atom": 0.46, "unenhanced_sommerfeld_coefficient_mJ_per_K2_per_mol_of_atoms": 1.08, "density_g_per_cm3": 7.17, "volume_Å3_per_atom": 16.12, "magnetic_order": "none", "dimensions_of_bonding": 3, "is_polar": false, "nearest_neighbours_Å": {"Mg–Rh": 2.76, "Sc–Pd": 2.76, "Sc–Rh": 2.76}, "neighbours": {"Sc": "4 Rh at 2.76 Å, 4 Pd at 2.76 Å and 6 Mg at 3.18 Å", "Mg": "4 Rh at 2.76 Å, 4 Pd at 2.76 Å and 6 Sc at 3.18 Å", "Rh": "4 Mg at 2.76 Å, 4 Sc at 2.76 Å and 6 Pd at 3.18 Å", "Pd": "4 Sc at 2.76 Å, 4 Mg at 2.76 Å and 6 Rh at 3.18 Å"}, "lowest_mixture_of_other_formulas": [{"formula": "MgPd", "space_group": "Pm-3m", "share_of_atoms": 0.5, "formation_energy_eV_per_atom": -0.717, "structure_is_from": "the Materials Project"}, {"formula": "ScRh", "space_group": "Pm-3m", "share_of_atoms": 0.5, "formation_energy_eV_per_atom": -1.075, "structure_is_from": "the Materials Project"}], "energy_above_that_mixture_meV_per_atom": 52}, "structure": {"cell": {"a": 6.366}, "sites": [["Sc", "4a", 0, 0, 0], ["Mg", "4b", 0.5, 0.5, 0.5], ["Rh", "4c", 0.25, 0.25, 0.25], ["Pd", "4d", 0.75, 0.75, 0.75]], "relaxed_in": "r²SCAN", "before_relaxation": {"source": "a calculated one from the Alexandria database", "space_group": "F-43m", "cell": {"a": 6.412}, "sites": [["Sc", "4a", 0, 0, 0], ["Mg", "4b", 0.5, 0.5, 0.5], ["Rh", "4c", 0.25, 0.25, 0.25], ["Pd", "4d", 0.75, 0.75, 0.75]]}}, "notes_on_the_results": {"notes": ["The formation energy is relative to hcp Sc (ferromagnetic in r²SCAN, unlike the real metal; the moments lower that metal by about 40 meV per Sc atom), hcp Mg, fcc Rh and fcc Pd (ferromagnetic in r²SCAN, unlike the real metal; the moments lower that metal by about 10 meV per Pd atom).", "No lower state came from starting with parallel or opposed spins."]}, "run_times": {"relaxation_and_ground_state": ["The learned potential PET-MAD, first guess at the structure, which DFT may not use (4 atoms): 19 s on 4 vCPUs (Intel Xeon).", "r²SCAN single point, 7 runs: from 5 s (4 atoms, 8×8×8 k-mesh, light settings) to 17 s (8 atoms, 256 k-points, spin-polarised, light settings) on 4 vCPUs (AMD EPYC), summing to 63 s.", "r²SCAN relaxation, 2 runs (4 atoms): 11 s (9×9×9 k-mesh, 4 steps) and 23 s (15×15×15 k-mesh, 5 steps) on 4 vCPUs (AMD EPYC).", "r²SCAN single point with band energies (4 atoms, 9×9×9 k-mesh, bands at 132 k-points): 11 s on 4 vCPUs (AMD EPYC).", "Together these used 8.5 vCPU-minutes."]}}